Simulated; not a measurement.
{"what": "the F 1s, Si 2p and O 1s XPS lines at a defect", "defect": "a vacancy of O", "passivant": "F", "place": "0.2 Å into the amorphous HfO₂ from interface 2, the first interface of SiO₂ with HfO₂", "stack": "La-doped HfO₂/SiO₂ on Si(001)", "series": ["XPS lines: the passivants of one O vacancy (at O176, a vacancy of O) in a stack of La-doped HfO₂/SiO₂ on Si(001), by the passivant"], "model": "The clean cell has 287 atoms and is 10.9 × 10.9 Å in the plane. It repeats 16 Å of Si, 6 Å of amorphous SiO₂, 11 Å of amorphous HfO₂ and 6 Å of amorphous SiO₂, with no vacuum. The cell is a periodic stack of 16 Å of Si(001), at its own r²SCAN lattice in the plane, and 11 Å of amorphous HfO₂, of about 9.0 g/cm³, with 6 Å of amorphous SiO₂ between them on each side. Two La atoms (1.7×10¹⁴ cm⁻²) lie at each interface of the SiO₂ with the HfO₂, as a dipole layer. The channel's two faces have 24 Si–O and 4 Si–H bonds, and 2 Si–Si between their own atoms. The film has just enough oxygen to close every shell. The learned potentials NEP89 and PET-MAD melted the film and cooled it over about 160 ps, with restraints that kept the faces' chosen bonds, the layers and a small dipole, and kept it from crystallising. It was chosen from several such quenches for a clean gap and a weak field in the channel, in r²SCAN. r²SCAN made and undid 24 defects in it, to let it settle, and relaxed its atoms and its period. A real interface has many local structures, and this is only one model.", "method": "XPS binding energies by ΔSCF in VASP 6.6.1, with plane waves to 420 eV and PAW potentials, in the screened hybrid HSE06, the meta-GGA r²SCAN and the GGA PBEsol, each self-consistent. A binding energy is the total energy with one core electron taken from one atom, less the ground state's, with the atoms held. The valence electrons relax about the hole. The hole is spherical and has no spin, and the other core electrons are frozen, so there are no multiplets, spin–orbit splittings, satellites or widths. The structures were relaxed beforehand in our DFT code's HSE06. The runs have the one k-point (¼, ¼, ¼). The electron leaves the cell, and the hole's periodic images are removed by this study's own solution of Komsa and Pasquarello's model, with the layers' calculated optical permittivities. That leaves a lone hole at its nearest interface, with the thick layer on each side going on for ever, and with any layer of under 8.5 Å between them as it is. No layer has free carriers. The defect has the lowest form that a search found near its site, from starts that were built by rule or proposed by learned potentials. It's named as it was built, and its bonds show what it became. Only a few of the added and near atoms have a hole. Most near ones were picked for a bond to an added atom or for the largest change of their potential in our DFT code, so they aren't typical. Each charge has the spin that a search for lower electronic states found in our DFT code, and keeps it with the hole. Of the charges that stayed at the defect, those given are up to three that HSE06 has lowest as the Fermi level crosses the gap of Si, with the one at its top, and the neutral one of a bare O vacancy. None under −4 was tried, and those over +4 only for some impurities and added protons. The defect's own images are removed by that model too, with static permittivities, and its cell is lined up with the clean stack at the far atoms. The PAW files are F, H, Hf_sv_GW, La, O and Si_GW. VASP's warning from BRMIX comes once, as a charged cell's run starts from neutral atoms' densities, and is harmless there. Where mixing didn't settle, a run went on by direct minimisation, and any error from FEXCP is that first try's.", "known_errors": "Against measurements, this study's HSE06 values (r²SCAN's at metals) were off on average by 0.32 eV (28.4%) in 55 shifts of atoms at interfaces or defects (with the right sign in 50 of the 51 of 0.3 eV or more), 0.33 eV (12.1%) in 16 shifts between layers (with the right sign in 16 of the 16 of 0.3 eV or more) and 0.42 eV (42% of a typical shift of 1 eV) in 38 lines counted from another element's or from a metal's Fermi level. Our marks are 25% with nine right signs in ten for each of the first two groups, and 0.5 eV for the third. By those, the first misses. Without GeO₂'s values, whose miss led us to change Ge's PAW file, the first group was 0.29 eV (26.6%) off, and the first misses. 49 more measured values have no calculated one. A measured peak's assignment to a bonding is itself often inferred, and some were measured on another shell, as Ga's and Ge's 3d. Of the shifts in the first two groups, Si's 36 were 0.20 eV (10.8%) off; O's 12 were 0.50 eV (32.1%) off. As a test of the frozen core, HSE06's shifts between gas molecules were set against all-electron ΔSCF in PySCF: F 1s was, on average over 9 shifts, 0.05 eV (3%) off, mostly too large; Si 2p was, on average over 5 shifts, 0.26 eV (12%) too large; O 1s was, on average over 15 shifts, 0.02 eV (1%) off. In r²SCAN, a cell of twice the area moved six shifts in three clean stacks by up to 0.04 eV (4% of a shift of 1 eV), and a 4 × 4 mesh of k-points by up to 0.01. A shift between two layers includes this model's interface dipole. Its error can only be judged from the band offsets, which have the functional's own error too. Over this study's defects the size checks average 0.02, 0.03 and 0.07 eV at charges 0, ±1 and ±2 (about 9, 3 and 6% of the initial-state changes), though far-reaching forms have none. At ±3 and ±4, where few have one, the correction for the defect's images averages 0.4 eV (25%). No higher charge has one, so those are the least sure. ", "notes": ["A hole and its periodic images can pull an empty level under the filled ones, and the lowest state then has electrons in that level, which sudden photoemission need not put there. Where that happened or was likely, or the run didn't settle, the value is instead that of the state which direct minimisation reaches from the ground state's orbitals, with no empty bands, of which VASP warns. That is so in r²SCAN and PBEsol for F288 in charge +1 and Si206 in charge +1, and in PBEsol for O190 in charge +1.", "No hole was made on La, as in tests that pulled its empty 4f shell under the filled levels, and didn't converge."], "conventions": "A shift is positive where the binding energy is higher, and counts from a layer's mean line in the clean stack: Si 2p from that of the Si and O 1s from that of the amorphous SiO₂ between interfaces 1 and 2. A mean line is that of the layer's regular inner atoms, with their mean initial state and the mean screening of up to three of them. A shift's initial-state part is that of the core's Kohn–Sham level in the ground state, and its final-state part is the rest, which comes from how the hole is screened. Each binding energy is calculated as a difference from the same line in a gas, and put on an absolute scale by the measured F 1s at 694.23 eV in HF (as given in Huang, J. Chem. Theory Comput., 20, 7990, 2024), Si 2p at 107.3 eV in SiH₄ (as given in Ozaki, arXiv:1607.05544, 2016) and O 1s at 539.9 eV in H₂O (as given in Huang, J. Chem. Theory Comput., 20, 7990, 2024). A shift uses no measured value. The valence edge of Si is its bulk's, at the layer's middle in the clean stack, in each functional's own bands, and a crystal's includes spin–orbit coupling. Its distance from this cell's last filled level is our DFT code's, with r²SCAN's for PBEsol. A measurement from the Fermi level is higher by that level's height over the edge. An IAO charge is an atom's charge in our DFT code's intrinsic atomic orbitals, in HSE06, without the hole. Atoms keep their numbers in the clean stack. A depth counts from the plane that divides two layers, which an interface's own atoms can lie on either side of. Interface 1 is the upper (001) face of Si under SiO₂. Interface 2 is the first interface of SiO₂ with HfO₂. Interface 3 is the second interface of SiO₂ with HfO₂. Interface 4 is the lower (001) face of Si under SiO₂. Added atoms follow the last. A change is an atom's binding energy with the defect, less its own in the clean stack. Places in Å count from the defect's centre, with z across the layers.", "mean_lines_of_the_clean_stack": [{"line": "Si 2p", "layer": "Si", "inner_atoms": 64, "of_which_a_hole_counts_in_the_mean": 1, "shift_eV": "the zero", "Si 2p binding energy from the valence edge of Si, eV": {"HSE06": 99.15, "r²SCAN": 99.28, "PBEsol": 99.59}, "standard_deviation_of_their_initial_state_shifts_in_PBEsol_eV": 0.07, "slope_of_the_layer's_initial_state_shifts_along_z_in_PBEsol_eV_per_nm": 0.04, "part of the line that is screening by the other layers, in the continuum model, eV": 0.02}, {"line": "Si 2p", "layer": "amorphous SiO₂ between interfaces 1 and 2", "inner_atoms": 10, "of_which_a_hole_counts_in_the_mean": 3, "shift_eV": {"HSE06": 3.79, "r²SCAN": 3.88, "PBEsol": 3.49}, "Si 2p binding energy from the valence edge of Si, eV": {"HSE06": 102.93, "r²SCAN": 103.16, "PBEsol": 103.09}, "standard_deviation_of_their_initial_state_shifts_in_PBEsol_eV": 0.25, "slope_of_the_layer's_initial_state_shifts_along_z_in_PBEsol_eV_per_nm": 0.08, "part of the line that is screening by the other layers, in the continuum model, eV": -0.59}, {"line": "O 1s", "layer": "amorphous SiO₂ between interfaces 1 and 2", "inner_atoms": 15, "of_which_a_hole_counts_in_the_mean": 3, "shift_eV": "the zero", "O 1s binding energy from the valence edge of Si, eV": {"HSE06": 532.13, "r²SCAN": 532.43, "PBEsol": 532.57}, "standard_deviation_of_their_initial_state_shifts_in_PBEsol_eV": 0.16, "slope_of_the_layer's_initial_state_shifts_along_z_in_PBEsol_eV_per_nm": 0.08, "part of the line that is screening by the other layers, in the continuum model, eV": -0.53}, {"line": "O 1s", "layer": "amorphous HfO₂", "inner_atoms": 26, "of_which_a_hole_counts_in_the_mean": 3, "shift_eV": {"HSE06": -2.17, "r²SCAN": -2.19, "PBEsol": -2.09}, "O 1s binding energy from the valence edge of Si, eV": {"HSE06": 529.96, "r²SCAN": 530.24, "PBEsol": 530.49}, "standard_deviation_of_their_initial_state_shifts_in_PBEsol_eV": 0.27, "slope_of_the_layer's_initial_state_shifts_along_z_in_PBEsol_eV_per_nm": 0.19, "part of the line that is screening by the other layers, in the continuum model, eV": 0.0}, {"line": "Si 2p", "layer": "amorphous SiO₂ between interfaces 3 and 4", "inner_atoms": 10, "of_which_a_hole_counts_in_the_mean": 3, "shift_eV": {"HSE06": 3.65, "r²SCAN": 3.74, "PBEsol": 3.37}, "Si 2p binding energy from the valence edge of Si, eV": {"HSE06": 102.8, "r²SCAN": 103.03, "PBEsol": 102.96}, "standard_deviation_of_their_initial_state_shifts_in_PBEsol_eV": 0.31, "slope_of_the_layer's_initial_state_shifts_along_z_in_PBEsol_eV_per_nm": -0.04, "part of the line that is screening by the other layers, in the continuum model, eV": -0.53}, {"line": "O 1s", "layer": "amorphous SiO₂ between interfaces 3 and 4", "inner_atoms": 14, "of_which_a_hole_counts_in_the_mean": 3, "shift_eV": {"HSE06": -0.21, "r²SCAN": -0.22, "PBEsol": -0.2}, "O 1s binding energy from the valence edge of Si, eV": {"HSE06": 531.92, "r²SCAN": 532.21, "PBEsol": 532.37}, "standard_deviation_of_their_initial_state_shifts_in_PBEsol_eV": 0.18, "slope_of_the_layer's_initial_state_shifts_along_z_in_PBEsol_eV_per_nm": -0.04, "part of the line that is screening by the other layers, in the continuum model, eV": -0.53}], "the_same_atoms_in_the_clean_stack": [{"atom": "Si206", "place": "0.6 Å into the amorphous HfO₂ from interface 2", "bonds_angstrom": {"O232": 1.591, "O147": 1.604, "O176": 1.607, "O190": 1.707}, "iao_charge": 1.73, "Si 2p shift, eV": {"HSE06": 2.85, "r²SCAN": 2.95, "PBEsol": 2.62}, "parts_of_PBEsol's_shift_eV": {"initial_state": 0.78, "final_state": 1.84}}, {"atom": "O190", "place": "at interface 2", "bonds_angstrom": {"Si163": 1.642, "Si206": 1.707, "La216": 2.665}, "bond_angles_degrees": [91, 116, 133], "iao_charge": -0.88, "O 1s shift, eV": {"HSE06": 0.07, "r²SCAN": 0.05, "PBEsol": 0.07}, "parts_of_PBEsol's_shift_eV": {"initial_state": 0.34, "final_state": -0.27}}], "with_the_defect": [{"charge": "+1", "net_spin_moment_mu_B": 0, "Fermi levels at which our DFT code's HSE06 has it lowest of the charges that stayed at the defect, in eV over the valence edge of Si where that layer comes nearest, in a gap of 1.13 eV": [0.0, 1.13], "place": "at interface 2", "new_bonds_angstrom": {"Si206–F288": 1.66, "La216–F288": 2.68, "La245–F288": 2.67}, "atoms_with_a_hole": [{"atom": "F288", "which": "added", "place": "at interface 2", "bonds_angstrom": {"Si206": 1.66, "La245": 2.668, "La216": 2.684}, "bond_angles_degrees": [99, 104, 129], "iao_charge": -0.48, "F 1s binding energy from the valence edge of Si, eV": {"HSE06": 687.62, "r²SCAN": 687.9, "PBEsol": 687.87}}, {"atom": "Si206", "which": "bonded to the added F", "place": "0.6 Å into the amorphous HfO₂ from interface 2", "bonds_angstrom": {"O232": 1.563, "O147": 1.575, "F288": 1.66, "O190": 1.664}, "iao_charge": 1.8, "Si 2p shift, eV": {"HSE06": 4.35, "r²SCAN": 4.38, "PBEsol": 3.93}, "parts_of_PBEsol's_shift_eV": {"initial_state": 1.94, "final_state": 1.99}, "change_eV": {"HSE06": 1.5, "r²SCAN": 1.43, "PBEsol": 1.31}, "parts_of_PBEsol's_change_eV": {"initial_state": 1.16, "final_state": 0.15}}, {"atom": "O190", "which": "2.5 Å from the defect's centre", "place": "at interface 2", "bonds_angstrom": {"Si206": 1.664, "Si163": 1.671, "La216": 2.707}, "bond_angles_degrees": [98, 115, 133], "iao_charge": -0.88, "O 1s shift, eV": {"HSE06": 0.98, "r²SCAN": 0.92, "PBEsol": 0.87}, "parts_of_PBEsol's_shift_eV": {"initial_state": 1.06, "final_state": -0.19}, "change_eV": {"HSE06": 0.91, "r²SCAN": 0.87, "PBEsol": 0.8}, "parts_of_PBEsol's_change_eV": {"initial_state": 0.72, "final_state": 0.08}}], "near_atoms_angstrom": {"F288": [0.0, 0.0, 0.0], "Si206": [1.49, -0.49, 0.53], "O147": [1.2, -0.62, 2.07], "O190": [2.35, 0.79, -0.09], "O232": [1.93, -1.82, -0.17], "La245": [-2.38, -0.31, 1.16], "La216": [0.39, 2.65, 0.05], "O194": [0.05, -0.41, -2.73], "O237": [-2.27, 1.76, -0.7], "O267": [-1.69, 1.9, 1.67], "O207": [-2.1, -2.73, 0.23], "O284": [0.64, 2.58, 2.3], "Si202": [0.95, 0.8, -3.32], "Si138": [-1.42, -0.88, -3.25], "O191": [-2.03, -2.02, -2.3], "O244": [0.33, 2.27, -2.89], "O234": [2.43, 0.76, -2.68]}, "PBEsol's initial-state changes of the near atoms' lines, with no hole, eV": {"Si206 2p": 1.16, "O147 1s": 0.59, "O190 1s": 0.72, "O232 1s": 0.5, "La245 3d": 0.47, "La216 3d": 0.47, "O194 1s": 0.25, "O237 1s": 0.14, "O267 1s": 0.18, "O207 1s": 0.27, "O284 1s": 0.19, "Si202 2p": 0.24, "Si138 2p": 0.21, "O191 1s": 0.22, "O244 1s": 0.23, "O234 1s": 0.34}}], "agreement_of_the_functionals_on_the_changes": {"margin": 0.1, "all methods": {"on_each_atom's_sign": {"agree": 2, "disagree": 0}, "on_each_pair's_order": {"agree": 1, "disagree": 0}}, "r²SCAN against HSE06": {"on_each_atom's_sign": {"agree": 2, "disagree": 0}, "on_each_pair's_order": {"agree": 1, "disagree": 0}, "mean_difference": -0.055, "mean_absolute_difference_as_percent_of_the_mean_size": 4.6, "mean_absolute_difference_in_changes_between_atoms_as_percent_of_their_mean_size": 5.1}, "PBEsol against HSE06": {"on_each_atom's_sign": {"agree": 2, "disagree": 0}, "on_each_pair's_order": {"agree": 1, "disagree": 0}, "mean_difference": -0.15, "mean_absolute_difference_as_percent_of_the_mean_size": 12.4, "mean_absolute_difference_in_changes_between_atoms_as_percent_of_their_mean_size": 13.6}}, "median minutes for one hole on 32 CPUs, with each functional starting from the last one's orbitals": {"PBEsol": 37.4, "r²SCAN": 14.0, "HSE06": 65.7}, "run_times": ["single points of the ground state in VASP, in PBEsol, then r²SCAN, then HSE06, 2 runs (287 atoms): 8,296 to 11,492 s each on 32 vCPUs (AMD EPYC, Intel Xeon).", "single points with a core hole in VASP, in PBEsol, then r²SCAN, then HSE06, 21 runs (287 atoms): 4,664 to 12,471 s each on 32 vCPUs (AMD EPYC, Intel Xeon).", "single points with a core hole and no empty bands in VASP, from PBEsol's ground state, in PBEsol, then r²SCAN, 2 runs (287 atoms): 4,043 to 4,072 s each on 32 vCPUs (AMD EPYC).", "single points with a core hole and no empty bands in VASP, from PBEsol's ground state, in PBEsol (287 atoms): 1,490 s on 32 vCPUs (AMD EPYC)."]}